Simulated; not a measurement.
{"formula": "Os2Al3", "space_group": "I4/mmm", "property": "electric field gradients and quadrupole couplings", "method": {"name": "r²SCAN", "program": "dft", "known_error": "These runs use's own PAW data, which differ from the ground state's."}, "notes": ["The gradients are for atoms at rest. Vzz is the tensor's principal value of largest size. A coupling is the size of eQVzz/h, for the isotope's tabulated quadrupole moment Q (Stone, IAEA, INDC(NDS)-0833, 2021). A site's number counts its element's sites in the structure's order.", "Spin–orbit coupling is left out, which can move the gradients at and beside Os. In our tests it moved some heavy elements' by next to nothing, and Bi's in Bi₂Se₃ by over half.", "We haven't compared a gradient at Os with measurement, so the known error doesn't cover it."], "caution": "Some of these results are doubtful; see the notes after them.", "structure": {"cell": {"a": 3.106, "c": 14.168}, "sites": [["Os", "4e", 0, 0, 0.3933], ["Al", "2a", 0, 0, 0], ["Al", "4e", 0, 0, 0.1958]], "relaxed_in": "r²SCAN", "starting_structure": "a calculated one from the Materials Project"}, "values": {"sites": {"Os": {"Vzz_1e21_V_per_m2": -8.18, "asymmetry": 0.0, "Vzz_axis": "along c (towards a neighbouring Al)", "isotope": "189Os", "quadrupole_coupling_size_MHz": 170, "highest_NQR_line_MHz": 85.0}, "Al1": {"Vzz_1e21_V_per_m2": -0.27, "asymmetry": 0.0, "isotope": "27Al", "quadrupole_coupling_size_MHz": 0.949, "highest_NQR_line_MHz": 0.285}, "Al2": {"Vzz_1e21_V_per_m2": -0.17, "asymmetry": 0.0, "isotope": "27Al", "quadrupole_coupling_size_MHz": 0.607, "highest_NQR_line_MHz": 0.182}}}, "ground_state": {"method": "r²SCAN", "program": "dft", "energy_above_hull_meV_per_atom": 12, "magnetic_order": "none"}, "notes_on_the_results": {"notes": ["By Löwdin's projections in the DFT code, Os's d orbitals hold 7.37 electrons, and dxy + dx²−y² − (dxz + dyz)/2 − dz² is −0.09, with z along the axis of Vzz. These counts move charge from anions to cations, so they compare only between sites with like neighbours, and to about 0.03 electron. A positive imbalance makes Vzz more positive, but uneven p orbitals, which aren't counted, often outweigh it.", "At Al1 and Al2, a coarser mesh of k-points may change the gradient by up to a quarter, or by 0.04 × 10²¹ V/m² where it is small.", "The remaining notes are on the crystal's structure and ground state.", "Spin–orbit coupling takes the ground state's density of states at the Fermi level from 0.29 to 0.36 per eV per atom."]}, "run_times": {"this_property": ["r²SCAN single point with electric field gradients (5 atoms, 6,561 k-points): 14 s on 4 vCPUs (Intel Xeon).", "r²SCAN single point with electric field gradients on a coarser k-mesh as a check (5 atoms, 2,700 k-points): 8 s on 4 vCPUs (Intel Xeon).", "r²SCAN single point (5 atoms, 1,600 k-points): 9 s on 4 vCPUs (AMD EPYC).", "Together these used 2.1 vCPU-minutes."]}}